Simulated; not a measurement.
{"formula": "Ho2Co3Ga9", "space_group": "Cmcm", "property": "plasma frequency and Fermi velocity", "method": {"name": "r²SCAN", "program": "Our DFT code and BoltzTraP2 26.3.1", "known_error": "In our tests on 28 metals, its plasma frequencies missed the measured ones by 13% in the median and were mostly too high, most of all in the magnets Fe and FeSn, at 1.7 and 2.6 times the measured."}, "notes": ["BoltzTraP2 interpolated the bands from 596 irreducible k-points. The sums over the Fermi surface are at 300 K, without spin–orbit coupling. The plasma frequency is Drude's, unscreened. All electrons are taken to have one mean free path λ, which isn't calculated. Correlations that make electrons heavier are left out.", "The remaining notes are on the crystal's structure and ground state.", "Ho is calculated as trivalent, with its 4f electrons held in the core, so their moment and levels are left out. Its PAW file is pslibrary's, regenerated with an added f projector that was set by agreement with VASP."], "structure": {"cell": {"a": 12.568, "b": 7.28, "c": 9.33}, "sites": [["Ho", "8g", 0.1649, 0.1673, 0.25], ["Co", "4a", 0, 0, 0], ["Co", "8e", 0.329, 0, 0], ["Ga", "4c", 0, 0.8781, 0.25], ["Ga", "8f", 0, 0.335, 0.0594], ["Ga", "8g", 0.1065, 0.5582, 0.25], ["Ga", "16h", 0.1663, 0.1676, 0.5706]], "relaxed_in": "r²SCAN", "starting_structure": "a calculated one from the Materials Project"}, "values": {"plasma_frequency_eV": 2.93, "rms_fermi_velocity_1e5_m_per_s": 3.81, "resistivity_times_mean_free_path_1e-16_ohm_m2": 23.4, "lowest_plasma_frequency_eV": 2.24, "highest_plasma_frequency_eV": 3.28, "resistivity_times_mean_free_path_along_best_axis_1e-16_ohm_m2": 19.0, "resistivity_times_mean_free_path_along_worst_axis_1e-16_ohm_m2": 39.8}, "ground_state": {"method": "r²SCAN", "program": "our DFT code", "energy_above_hull_meV_per_atom": 0, "magnetic_order_without_4f_moments": "none"}, "notes_on_the_results": {"notes": ["The plasma frequency is 3.28 eV along a, 3.16 along b and 2.24 along c, with a root mean square of 2.93. On their own k-mesh, these sums have 0.35 states per eV and atom at the Fermi level.", "The resistivity times λ is 19.0 × 10⁻¹⁶ Ω m² along a, 19.9 along b and 39.8 along c, with a harmonic mean of 23.4."]}, "run_times": {"this_property": ["Our DFT code, r²SCAN single point with band energies, 7 runs (28 atoms, 128 k-points): from 25 s (bands at 40 k-points) to 1.8 min (bands at 320 k-points) on 16 vCPUs (AMD EPYC), summing to 8.9 min.", "BoltzTraP2, band interpolation and Boltzmann transport, 4 runs (28 atoms, 7 bands): from 3 s (40 irreducible k-points) to 5 s (596 irreducible k-points) on 4 vCPUs (AMD EPYC), summing to 16 s.", "Together these used 2.4 vCPU-hours."]}}